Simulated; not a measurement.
{"formula": "Co5Zn", "space_group": "P-62m", "property": "electric field gradients and quadrupole couplings", "method": {"name": "r²SCAN", "program": "dft", "known_error": "In our tests on 74 crystals, none a known magnet or with a U, 83 quadrupole couplings lay typically 10% from the measured ones, but small ones can be far off, and in four salts with nearly degenerate d orbitals Fe's Mössbauer splittings were mostly 1.6 to 3 times too large."}, "notes": ["The gradients are for atoms at rest. Vzz is the tensor's principal value of largest size. A coupling is the size of eQVzz/h, for the isotope's tabulated quadrupole moment Q (Stone, IAEA, INDC(NDS)-0833, 2021). A site's number counts its element's sites in the structure's order.", "The gradients are those of the magnetic state, whose order, uneven filling of the orbitals or slight distortion can give a site a gradient or an asymmetry that the structure's symmetry forbids. Where it makes a site's atoms differ, the largest is given. An NQR line leaves out the hyperfine field of that order, which would split it.", "The remaining notes are on the crystal's structure and ground state.", "r²SCAN puts the magnetic metals Cr, Fe and Co too low in energy beside many of their compounds, so one that has been made can seem unstable, most of all where that element is among its competing phases.", "r²SCAN can give a metal moments that are too large, or that the real one lacks, and can choose the wrong order."], "caution": "Some of these results are doubtful; see the notes after them.", "structure": {"cell": {"a": 4.32, "c": 4.091}, "sites": [["Co", "2c", "1/3", "2/3", 0], ["Co", "3g", 0.3375, 0, 0.5], ["Zn", "1a", 0, 0, 0]], "relaxed_in": "r²SCAN", "starting_structure": "a calculated one from the Alexandria database"}, "values": {"sites": {"Co1": {"Vzz_1e21_V_per_m2": -2.11, "asymmetry": 0.0, "Vzz_axis": "along c", "isotope": "59Co", "quadrupole_coupling_size_MHz": 21.4, "highest_NQR_line_MHz": 4.6}, "Co2": {"Vzz_1e21_V_per_m2": -3.8, "asymmetry": 0.15, "Vzz_axis": "at right angles to c (towards a neighbouring Co)", "isotope": "59Co", "quadrupole_coupling_size_MHz": 38.6, "highest_NQR_line_MHz": 8.25}, "Zn": {"Vzz_1e21_V_per_m2": -0.33, "asymmetry": 0.0, "isotope": "67Zn", "quadrupole_coupling_size_MHz": 0.959, "highest_NQR_line_MHz": 0.288}}}, "ground_state": {"method": "r²SCAN", "program": "dft", "energy_above_hull_meV_per_atom": 63, "magnetic_order": "ferromagnetic"}, "notes_on_the_results": {"notes": ["By Löwdin's projections, Co1's d orbitals hold 7.83 electrons, and dxy + dx²−y² − (dxz + dyz)/2 − dz² is 0.00, with z along the axis of Vzz; Co2's d orbitals hold 7.80 electrons, and dxy + dx²−y² − (dxz + dyz)/2 − dz² is −0.10, with z along the axis of Vzz. These counts move charge from anions to cations, so they compare only between sites with like neighbours, and to about 0.03 electron. A positive imbalance makes Vzz more positive, but uneven p orbitals, which aren't counted, often outweigh it.", "At Zn, a coarser mesh of k-points may change the gradient by up to a quarter, or by 0.04 × 10²¹ V/m² where it is small."]}, "run_times": {"this_property": ["r²SCAN single point with electric field gradients (6 atoms, 7,220 k-points, spin-polarised): 95 s on 16 vCPUs (AMD EPYC).", "r²SCAN single point with electric field gradients (6 atoms, 3,600 k-points, spin-polarised): 2.8 min on 4 vCPUs (AMD EPYC).", "r²SCAN single point (6 atoms, 12×12×12 k-mesh, spin-polarised): 1.8 min on 4 vCPUs (AMD EPYC).", "Together these used 44 vCPU-minutes."]}}